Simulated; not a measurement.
{"formula": "Li3TaO4", "space_group": "C2/c", "property": "dielectric response", "method": {"name": "r²SCAN perturbation theory, at 0 K", "program": "dft", "known_error": "In our tests against measurements, in r²SCAN, electronic permittivities under 5, in transition metals' compounds, were typically 10% off (4 crystals), and static ones under 20 were 4% off (85, mostly measured at room temperature)."}, "notes": ["The indices and the reflectance, at normal incidence, hold well below the gap and above the vibrations, and the polarisability is by Clausius and Mossotti's relation. A single permittivity is a mean over directions, and the single index and the reflectance follow from the mean electronic permittivity. The principal indices are listed lowest first, and the birefringence is their spread.", "Tensors have x along a and y in the plane of a and b, and a Born tensor is that of the atom at its site's listed position, with a row for each direction of the field. An element's sites are numbered in the structure's order.", "The listed frequencies are harmonic, at Γ and transverse, with each degenerate set given once. Stability away from Γ wasn't calculated.", "The values leave out spin–orbit coupling.", "The remaining notes are on the crystal's structure and ground state.", "In a wide-gap oxide of Ti, V, Nb, Ta, Mo or W, the gap in r²SCAN is typically 0 to 15% below the measured edge of absorption, by our tests."], "values": {"static_permittivity": 17.3, "electronic_permittivity": 3.57, "ionic_permittivity": 13.8, "refractive_index": 1.89, "principal_refractive_indices": [1.837, 1.881, 1.945], "birefringence": 0.108, "reflectance_below_the_gap": 0.095, "electronic_polarisability_Å3_per_formula_unit": 8.19, "static_permittivity_tensor": [[18.1, 0, -3.4], [0, 17.0, 0], [-3.4, 0, 16.9]], "electronic_permittivity_tensor": [[3.56, 0, -0.2], [0, 3.54, 0], [-0.2, 0, 3.6]], "born_charges_e": [{"site": "Li1", "mean": 1.26, "tensor": [[1.34, -0.01, 0.22], [0, 1.35, -0.25], [0.12, -0.1, 1.1]]}, {"site": "Li2", "mean": 1.07, "tensor": [[1.02, -0.3, -0.17], [-0.31, 1.04, -0.07], [-0.15, -0.16, 1.14]]}, {"site": "Li3", "mean": 1.09, "tensor": [[1.07, -0.31, 0.09], [-0.31, 1.06, -0.24], [0.17, -0.16, 1.15]]}, {"site": "Ta", "mean": 5.16, "tensor": [[5.1, 0.06, -0.77], [0.14, 5.03, -0.56], [-0.88, -0.91, 5.36]]}, {"site": "O1", "mean": -2.24, "tensor": [[-1.32, 0.08, 0.03], [-0.03, -2.43, -0.43], [-0.01, -0.65, -2.96]]}, {"site": "O2", "mean": -2.05, "tensor": [[-1.52, 0.02, 0.03], [-0.09, -3.21, -0.15], [0.01, 0.09, -1.42]]}, {"site": "O3", "mean": -2.24, "tensor": [[-2.44, 0.04, 0.62], [0.08, -1.32, 0.02], [0.65, -0.08, -2.94]]}, {"site": "O4", "mean": -2.06, "tensor": [[-3.26, -0.11, -0.05], [-0.02, -1.51, -0.07], [0.08, 0.14, -1.42]]}], "infrared_active_frequencies_cm-1": [103, 106, 166, 196, 211, 217, 223, 235, 244, 246, 250, 252, 270, 273, 278, 281, 292, 301, 308, 320, 335, 339, 355, 367, 371, 378, 384, 405, 410, 426, 426, 447, 459, 465, 510, 528, 537, 545, 598, 600, 676, 694, 709, 783, 800], "permittivity_that_each_adds": [0.03, 0.25, 0.11, 0.76, 0.06, 0.38, 0.3, 0.5, 2.32, 0.03, 0.0, 0.1, 0.33, 0.43, 2.49, 1.68, 0.9, 0.08, 0.01, 0.22, 0.21, 0.03, 0.01, 0.2, 0.01, 0.01, 0.18, 0.02, 0.47, 0.27, 0.01, 0.02, 0.33, 0.13, 0.06, 0.0, 0.01, 0.29, 0.0, 0.14, 0.2, 0.11, 0.01, 0.02, 0.01], "other_optical_frequencies_cm-1": [100, 100, 119, 142, 166, 184, 209, 214, 229, 247, 251, 252, 261, 269, 272, 281, 285, 294, 296, 311, 313, 327, 338, 349, 361, 368, 373, 390, 391, 402, 414, 439, 446, 455, 461, 476, 493, 499, 514, 527, 595, 607, 633, 673, 703, 709, 794, 809], "highest_polar_longitudinal_frequency_cm-1": 831}, "structure": {"cell": {"a": 8.481, "b": 8.495, "c": 9.28, "beta": 117.08}, "sites": [["Li", "8f", 0.0411, 0.1021, 0.1251], ["Li", "8f", 0.1809, 0.3767, 0.3636], ["Li", "8f", 0.1868, 0.1186, 0.8863], ["Ta", "8f", 0.0796, 0.3583, 0.6248], ["O", "8f", 0.0578, 0.3905, 0.1126], ["O", "8f", 0.0605, 0.1373, 0.6178], ["O", "8f", 0.1657, 0.3761, 0.8625], ["O", "8f", 0.1956, 0.1249, 0.3678]], "relaxed_in": "r²SCAN", "starting_structure": "a measured one from the Crystallography Open Database"}, "ground_state": {"method": "r²SCAN", "program": "dft", "energy_above_hull_meV_per_atom": 0, "magnetic_order": "none"}, "notes_on_the_results": {"notes": ["Of the 13.8 that the ions add to the mean permittivity, 2.49 comes from the vibration at 278 cm⁻¹ (kinetic energy 57% O, 32% Li and 10% Ta), 2.32 from that at 244 cm⁻¹ (54% Li and 45% O) and 1.68 from that at 281 cm⁻¹ (60% O and 33% Li). The lowest vibration that adds 0.1 or more is at 106 cm⁻¹ (85% Ta and 10% O), and adds 0.25. The polar vibrations' mean frequency, weighted by what each adds and taken over inverse squares, is 260 cm⁻¹.", "The lowest optical vibration's kinetic energy is 91% Ta, and the highest one's 94% O.", "The structure's symmetry forbids piezoelectricity."]}, "run_times": {"this_property": ["r²SCAN DFPT Γ-point phonons, permittivity and Born charges with their ground state (32 atoms, 32 k-points): 9.9 min on 16 vCPUs (Intel Xeon)."]}}